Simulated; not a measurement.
{"material": "amorphous Si₅₂B₄₈ oxynitride with 37% N", "family": "silicate glasses and oxynitrides", "design": {"base": "Si", "second": "B", "second_percent": 48, "third": null, "third_percent": 0, "fourth": null, "fourth_percent": 0, "nitrogen": 37}, "nominal_atomic_percent": {"B": 19.31, "N": 22.11, "O": 37.65, "Si": 20.92}, "method": "One cell of this glass, which learned potentials quenched from the melt and DFT then relaxed. One cell's values scatter about the glass's. Springs kept the hot anions from pairing. So fast a quench leaves more disorder than a real glass has, and the composition may really crystallise or unmix. VASP then calculated the cells in r²SCAN+rVV10 at one k-point, without spin. A cell counts as relaxed if no force is over 0.15 eV/Å. A learned potential proposes how the ions follow a strain or a field, and directions in which it slides are pinned. That can leave one cell's modulus a fifth too high. The moduli are Voigt's averages, an upper bound. Neighbours are counted within 1.32 times the cation's usual distance to its three nearest anions, and their means are over the cations. The mean bond length averages each kind of bond's median. The formation energy is from the elements' crystals and molecules, whose runs had their own cutoff and k-meshes, with no correction. The electrons' responses are plain r²SCAN's. The spectrum is of independent electrons on a finer mesh, with the empty bands raised by HSE06's shift. Tauc's line is fitted where α is 30,000 to 200,000 per cm, and no gap is given where it ends well below the cells' lowest transitions. The index is at 633 nm, from ε∞ in a finite field, with that spectrum's dispersion.", "check_against_measurements": {"summary": "Against measurements on dense films and bulk glasses of oxides and oxynitrides, this method's mean error, and its root-mean-square error in a change, were: density 1% low and 5% (45 cases); Young's modulus 18% low and 21% (29 cases); index 1% high and 3% (34 cases); dielectric constant κ 3% low and 37% (76 cases); Tauc gap 13% low and 23% (31 cases, and 1 with no value). Over amorphous materials of all sorts, they were 1% high and 2% for 50 bond lengths, and 1% high and 13% for 53 coordination numbers. No formation energy or thermal conductivity was compared.", "properties": {"density": {"bar": "met", "least_change_taken_as_resolved": "12%"}, "Young's modulus": {"bar": "missed, with an error in a change of 21% (23% among films), against a bar of 11% and 64% for predicting no change", "least_change_taken_as_resolved": "26%"}, "refractive index": {"bar": "missed, with an error in a change of 4.1% among films, against a bar of 3.5% and 19% for predicting no change", "least_change_taken_as_resolved": "7%"}, "dielectric constant κ": {"bar": "missed, with an error in a change of 37% (45% among films), against a bar of 15% and 90% for predicting no change", "least_change_taken_as_resolved": "57%"}, "Tauc gap": {"bar": "missed, with an error in a change of 23%, against a bar of 9% and 39% for predicting no change", "least_change_taken_as_resolved": "26%"}, "mean bond length": {"bar": "missed, with an error in a change of 2.7% among films, against a bar of 2% and 22% for predicting no change", "least_change_taken_as_resolved": "4%"}, "mean coordination number": {"bar": "missed, with an error in a change of 13% (15% among films), against a bar of 10% and 69% for predicting no change", "least_change_taken_as_resolved": "17%"}}}, "caution": "Some of these results are doubtful; see the notes after them.", "atoms_in_the_cell": {"B": 19, "N": 21, "O": 37, "Si": 20}, "density_g_per_cm3": 2.217, "youngs_modulus_gpa": 92.111, "mean_coordination": 3.538, "mean_bond_length_angstrom": 1.562, "formation_energy_ev_per_atom": -2.06, "bulk_modulus_gpa": 68.667, "shear_modulus_gpa": 36.081, "failures": [], "structure_from_the_learned_potential": {"cubic_cell_side_angstrom": 10.786, "positions_angstrom": {"B": [[8.064, 2.19, 5.259], [9.207, 10.069, 0.484], [3.516, 9.692, 2.018], [0.798, 10.407, 5.376], [8.825, 2.318, 3.193], [6.825, 1.08, 3.421], [8.117, 1.667, 1.112], [0.79, 6.978, 8.443], [4.089, 7.927, 0.139], [2.606, 7.518, 2.935], [4.453, 1.134, 2.698], [10.072, 10.519, 7.428], [1.75, 4.611, 8.518], [6.667, 8.588, 6.475], [10.279, 1.097, 1.538], [8.015, 6.335, 6.51], [1.975, 9.698, 4.028], [4.745, 5.499, 6.871], [5.99, 4.693, 0.109]], "N": [[7.638, 1.831, 2.466], [10.539, 4.565, 6.18], [8.676, 3.159, 4.382], [10.107, 1.816, 2.778], [1.634, 9.215, 5.382], [2.321, 10.362, 10.223], [2.585, 4.33, 4.5], [7.296, 1.071, 4.765], [1.246, 0.159, 4.081], [9.143, 0.665, 0.772], [8.612, 5.979, 7.791], [3.778, 6.626, 3.154], [2.893, 4.327, 9.385], [4.223, 9.107, 0.887], [3.258, 4.406, 1.636], [7.102, 4.853, 9.956], [0.604, 5.512, 8.637], [10.395, 9.259, 0.11], [3.435, 0.373, 1.933], [2.728, 8.984, 2.992], [2.074, 3.829, 7.283]], "O": [[4.579, 6.393, 7.893], [8.29, 5.688, 5.343], [4.139, 2.001, 8.241], [6.756, 2.33, 8.922], [1.755, 2.517, 2.678], [5.624, 0.509, 2.975], [10.595, 0.036, 6.163], [2.807, 2.197, 0.117], [0.742, 0.759, 1.126], [9.256, 3.66, 8.757], [5.52, 8.827, 7.257], [8.979, 6.831, 10.334], [8.258, 1.985, 6.581], [2.246, 6.687, 5.484], [7.004, 7.251, 6.485], [1.255, 7.878, 9.379], [10.212, 5.178, 3.532], [3.743, 6.691, 0.417], [6.648, 7.404, 9.252], [0.435, 7.512, 7.217], [0.806, 2.469, 5.109], [10.564, 7.462, 4.662], [4.251, 8.389, 9.521], [5.77, 5.512, 1.227], [4.827, 4.189, 7.206], [4.259, 2.419, 3.173], [0.208, 10.207, 8.42], [8.039, 2.704, 0.25], [4.713, 5.864, 5.562], [8.746, 10.584, 7.573], [6.13, 0.538, 7.236], [7.344, 9.534, 5.863], [5.134, 0.205, 9.679], [9.712, 7.278, 2.038], [8.207, 9.141, 0.786], [1.399, 6.92, 2.736], [5.072, 3.689, 10.643]], "Si": [[3.597, 3.488, 8.006], [7.827, 6.276, 9.33], [0.771, 1.727, 3.679], [0.836, 9.467, 9.713], [3.433, 3.677, 0.078], [7.848, 3.335, 9.556], [3.996, 10.001, 10.185], [9.413, 4.605, 4.859], [5.335, 7.713, 8.376], [9.959, 4.862, 7.81], [10.633, 6.712, 3.222], [2.988, 3.448, 3.054], [4.216, 5.795, 1.724], [1.318, 3.86, 5.754], [5.592, 1.304, 8.502], [2.28, 0.809, 0.72], [3.367, 5.848, 4.667], [7.545, 0.365, 6.41], [1.003, 7.701, 5.724], [9.361, 7.963, 0.619]]}}, "structure_relaxed_by_dft": {"cubic_cell_side_angstrom": 10.738, "positions_angstrom": {"B": [[8.032, 2.172, 5.243], [9.14, 10.037, 0.462], [3.519, 9.639, 2.021], [0.761, 10.366, 5.338], [8.762, 2.322, 3.152], [6.789, 1.049, 3.415], [8.04, 1.67, 1.094], [0.789, 6.963, 8.425], [4.067, 7.876, 0.149], [2.606, 7.485, 2.926], [4.435, 1.106, 2.693], [10.024, 10.49, 7.419], [1.756, 4.594, 8.491], [6.617, 8.536, 6.422], [10.212, 1.122, 1.474], [7.973, 6.296, 6.459], [1.936, 9.657, 3.992], [4.741, 5.447, 6.862], [5.983, 4.695, 0.095]], "N": [[7.571, 1.81, 2.453], [10.499, 4.544, 6.139], [8.638, 3.13, 4.352], [10.044, 1.859, 2.705], [1.605, 9.182, 5.355], [2.331, 10.327, 10.186], [2.582, 4.307, 4.485], [7.285, 1.038, 4.752], [1.187, 0.155, 4.027], [9.065, 0.68, 0.726], [8.585, 5.967, 7.736], [3.781, 6.605, 3.162], [2.894, 4.317, 9.35], [4.235, 9.04, 0.905], [3.272, 4.391, 1.645], [7.067, 4.852, 9.87], [0.617, 5.499, 8.59], [10.338, 9.23, 0.108], [3.427, 0.363, 1.913], [2.717, 8.943, 2.983], [2.065, 3.79, 7.254]], "O": [[4.568, 6.334, 7.894], [8.241, 5.639, 5.295], [4.108, 1.951, 8.233], [6.739, 2.301, 8.903], [1.757, 2.501, 2.64], [5.59, 0.453, 2.991], [10.521, 0.047, 6.141], [2.801, 2.204, 0.113], [0.716, 0.767, 1.067], [9.24, 3.648, 8.722], [5.45, 8.769, 7.183], [8.962, 6.798, 10.278], [8.206, 1.994, 6.576], [2.238, 6.654, 5.496], [6.955, 7.2, 6.43], [1.27, 7.859, 9.353], [10.189, 5.132, 3.494], [3.684, 6.65, 0.42], [6.631, 7.413, 9.195], [0.411, 7.507, 7.206], [0.802, 2.454, 5.061], [10.51, 7.408, 4.649], [4.22, 8.354, 9.473], [5.771, 5.521, 1.21], [4.819, 4.132, 7.19], [4.254, 2.391, 3.171], [0.228, 10.208, 8.398], [8.002, 2.749, 0.276], [4.704, 5.827, 5.558], [8.694, 10.536, 7.578], [6.084, 0.511, 7.212], [7.329, 9.478, 5.842], [5.162, 0.19, 9.681], [9.655, 7.259, 2.04], [8.138, 9.099, 0.772], [1.402, 6.88, 2.717], [5.074, 3.673, 10.6]], "Si": [[3.578, 3.441, 7.984], [7.803, 6.272, 9.267], [0.741, 1.729, 3.623], [0.85, 9.446, 9.687], [3.441, 3.674, 0.086], [7.823, 3.331, 9.511], [4.003, 9.956, 10.178], [9.376, 4.572, 4.819], [5.294, 7.682, 8.337], [9.928, 4.847, 7.768], [10.593, 6.676, 3.2], [2.99, 3.428, 3.042], [4.222, 5.787, 1.73], [1.322, 3.831, 5.726], [5.575, 1.279, 8.489], [2.267, 0.824, 0.72], [3.362, 5.829, 4.663], [7.508, 0.357, 6.397], [0.989, 7.666, 5.717], [9.309, 7.938, 0.617]]}}, "notes_on_the_results": {"known_limit": "Over the 6 cells of amorphous Si₅₂B₄₈ oxynitride with 37% N, 17 of the 116 B atoms have only two neighbours. The learned potential's fast quench often leaves such atoms, so boron's coordination here, and the properties that depend on it, needn't be a real glass's."}, "run_times": ["melt and quench on the learned potential PET-MAD-S 1.6 (with VASP's single points, to correct its pressure), 6 runs (97 to 102 atoms): 5,414 to 8,262 s each on 4 vCPUs (AMD EPYC).", "r²SCAN+rVV10 relaxation in VASP, 6 runs (97 to 102 atoms): 357 to 521 s each on 16 vCPUs (AMD EPYC).", "r²SCAN response to a field in VASP, 4 runs (97 to 102 atoms): 1,184 to 1,527 s each on 16 vCPUs (AMD EPYC).", "r²SCAN+rVV10 force constants in VASP, 4 runs (97 to 102 atoms): 342 to 993 s each on 16 vCPUs (AMD EPYC).", "r²SCAN+rVV10 elastic constants in VASP, 6 runs (97 to 102 atoms): 545 to 1,250 s each on 16 vCPUs (AMD EPYC).", "HSE06 levels in VASP, 4 runs (97 to 102 atoms): 117 to 247 s each on 16 vCPUs (AMD EPYC).", "r²SCAN optical spectrum in VASP, 4 runs (97 to 102 atoms): 336 to 519 s each on 16 vCPUs (AMD EPYC).", "r²SCAN response to a field in VASP (again, by damped steps, as the Born charges had missed their sum rule), 3 runs (99 to 102 atoms): 1,108 to 2,759 s each on 16 vCPUs (AMD EPYC, Intel Xeon)."]}